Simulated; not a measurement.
{"formula": "Li2O2", "space_group": "C2/m", "property": "vacancy", "of": {"defect": "Li vacancy", "charge": 0}, "method": {"name": "r²SCAN supercell, relaxed in a fixed cell", "program": "dft", "known_error": "In 25 pure metals the vacancy's energy was 0.3 eV from the measured one on average and up to 1.1 eV off, and five vacancies other than O's in compounds with a gap were 0.2 to 1.1 eV too low; no alloy or metallic compound was checked, and of magnetic compounds only two oxides, whose O vacancies were 0.3 and 0.9 eV too high."}, "notes": ["It is in a supercell of 96 atoms that repeats every 10.4 Å.", "In the compound the chemical potential of Li is at most its element's, and wherever it is lower, the vacancy costs less by as much.", "Only the neutral defect was calculated, though in a crystal with a gap a charged one may cost less.", "The remaining notes are on the crystal's structure and ground state.", "The gap in r²SCAN is typically 20 to 30% too narrow, by our tests."], "caution": "Some of these results are doubtful; see the notes after them.", "values": {"formation_energy_with_its_atom_put_in_its_element_eV": 3.99, "the_same_with_no_atom_moved_eV": 4.42, "element_as": "bcc Li (space group Im-3m)", "change_of_net_moment_muB": 1.0}, "structure": {"cell": {"a": 5.631, "b": 3.473, "c": 3.885, "beta": 112.48}, "sites": [["Li", "4i", 0.2167, 0, 0.2509], ["O", "4i", 0.1133, 0, 0.6837]], "relaxed_in": "r²SCAN", "starting_structure": "a calculated one from the Alexandria database"}, "ground_state": {"method": "r²SCAN", "program": "dft", "energy_above_hull_meV_per_atom": 22, "magnetic_order": "none"}, "notes_on_the_results": {"notes": ["Relaxing moves the nearest atoms: 5 O by 0.06 to 0.18 Å outwards.", "The crystal's gap in r²SCAN is 3.28 eV, and the vacancy leaves 1.0 empty states about 0.1 eV above the valence band.", "Many real oxides, nitrides and halides trap a hole on one or two anions beside a cation's vacancy, and a functional without exact exchange tends to spread it. So such a vacancy's empty levels may lie much deeper in the gap, and nothing here shows that it is a shallow acceptor.", "A learned potential (PET-OMat) gave DFT its first guess, and found no other low minimum by pushing the atoms around this vacancy.", "The remaining notes are on the crystal's structure and ground state.", "The crystal lies 22 meV per atom above another structure of this formula, one from the Materials Project in space group P6_3/mmc."]}, "run_times": {"this_property": ["The learned potential PET-OMat, relaxations of a supercell with a vacancy (95 atoms, 1 defect position): 67 s on 16 vCPUs (Intel Xeon).", "r²SCAN relaxation in a fixed cell, 3 runs (9 k-points): from 22 s (96 atoms, 4 steps) to 67 s (95 atoms, spin-polarised, 6 steps) on 16 vCPUs (Intel Xeon), summing to 1.9 min.", "r²SCAN single point, 4 runs (95 atoms, spin-polarised): from 22 s (9 k-points) to 72 s (24 k-points) on 16 vCPUs (Intel Xeon), summing to 2.4 min.", "r²SCAN single point, 2 runs (4 atoms): 6 s (216 k-points) and 12 s (576 k-points) on 4 vCPUs (Intel Xeon).", "Together these used 87 vCPU-minutes.", "Its runs, timed or not, include those on the perfect crystal, but not any shared ones behind its element's energy."]}}